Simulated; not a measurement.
{"series": "Reduction of M(VI) with 4 × fluoride, at a net charge of −1, to M(V), with a proton for each electron", "what_changes": "the element M", "about": "These values are gathered from the members' own records, and the series may have further members that aren't given here. A pair of members is compared in the methods that have both. The methods disagree on it if two put it in opposite orders, each by more than any stated margin, and it's otherwise too close to tell if one is within that margin. Signs are counted likewise. A percentage is null where the mean size is within the margin. Agreement between methods doesn't show that they're right.", "quantities": [{"quantity": "standard potential against the hydrogen electrode, in V, with no outer waters", "methods_and_checks": ["Single points in def2-TZVPD and SMD water, with any CCSD(T) in a local approximation (DLPNO) and near its basis limit, on B3LYP-D4's structures and vibrations of the lowest forms that a learned potential proposed, at 25 °C. Each species' form was chosen by ωB97M-V, allowing for outer waters, and so needn't be its lowest without them, or in another method. Against 76 potentials that were measured, or follow from measured constants, ωB97M-V's values with no outer waters were 0.47 V off on average (83% of their mean size), with a mean error of +0.43. The other methods' average misses were: PBE0-D3(BJ) 0.36, r²SCAN-D4 0.27, LC-ωPBE-D3(BJ) 0.44, CCSD(T) 0.29 (on 12). Between like-charged cases that differ only in the ion or the ligand, the 104 changes were off by 29% of their measured mean size, and 99% of the 83 of 0.2 V or more had the right sign. Within one oxidation state, the 46 changes were off by 18% of their measured mean size, and 100% of the 35 of 0.2 V or more had the right sign. The check of ωB97M-V, whose marks were 0.3 V, 50% and 85%, was missed."], "members": [{"member": "Mo", "note": "[MoOF₄(OH)]⁻ + H⁺ + e⁻ ⇌ [MoOF₄(H₂O)]⁻.", "ωB97M-V": 0.99, "PBE0-D3(BJ)": 0.8, "r²SCAN-D4": 0.33, "LC-ωPBE-D3(BJ)": 1.06}, {"member": "W", "note": "[WOF₄(OH)]⁻ + H⁺ + e⁻ ⇌ [WOF₄(H₂O)]⁻.", "ωB97M-V": -0.22, "PBE0-D3(BJ)": -0.35, "r²SCAN-D4": -0.69, "LC-ωPBE-D3(BJ)": -0.17}], "agreement": {"margin": 0.05, "all methods": {"on_each_member's_sign": {"agree": 2, "disagree": 0}, "on_each_pair's_order": {"agree": 1, "disagree": 0}}, "PBE0-D3(BJ) against ωB97M-V": {"on_each_member's_sign": {"agree": 2, "disagree": 0}, "on_each_pair's_order": {"agree": 1, "disagree": 0}, "mean_difference": -0.16, "mean_absolute_difference_as_percent_of_the_mean_size": 26.4, "mean_absolute_difference_in_changes_between_members_as_percent_of_their_mean_size": 5.0}, "r²SCAN-D4 against ωB97M-V": {"on_each_member's_sign": {"agree": 2, "disagree": 0}, "on_each_pair's_order": {"agree": 1, "disagree": 0}, "mean_difference": -0.565, "mean_absolute_difference_as_percent_of_the_mean_size": 93.4, "mean_absolute_difference_in_changes_between_members_as_percent_of_their_mean_size": 15.7}, "LC-ωPBE-D3(BJ) against ωB97M-V": {"on_each_member's_sign": {"agree": 2, "disagree": 0}, "on_each_pair's_order": {"agree": 1, "disagree": 0}, "mean_difference": 0.06, "mean_absolute_difference_as_percent_of_the_mean_size": 9.9, "mean_absolute_difference_in_changes_between_members_as_percent_of_their_mean_size": 1.7}}}]}